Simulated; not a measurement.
{"formula": "InAlAs2", "space_group": "R3m", "property": "point defect", "of": {"defect": "Ce on In's site"}, "method": {"name": "HSE06 supercell at one k-point, with the atoms held where r²SCAN+rVV10 left them after a search in PBEsol, and corrected for its size", "program": "VASP 6.6.1, with our DFT code for the band gap and the permittivities, and pydefect 0.10.1 for the correction", "known_error": "Levels of a 4f shell weren't checked against measurement, but in r²SCAN Eu's lay 1.1 and 2.9 eV nearer the valence band, in two crystals, than an empirical model of spectra puts them."}, "notes": ["Charges from +1 to −3 were calculated, in a supercell of 48 atoms whose images lie 11.0 Å apart. There, at one mean-value k-point, away from Γ, VASP relaxed 22 defect structures with PBEsol, and then, with r²SCAN+rVV10, the best at each charge that the defect held. A relaxation stops, often at its first step in the second functional, once it is predicted to gain under 4 meV more in the first or 8 meV in the second, and that gain is counted. One that runs out of steps may have up to 50 meV left. The size correction (after Kumagai and Oba) uses a static permittivity of 12.2.", "Where Ce has a partly filled d or f shell, its levels are less sure, since its structures and spins are r²SCAN's, and a hybrid too can misplace such a shell. Spin–orbit coupling is left out, though it is strong in the f shell of Ce.", "Only the nearest neighbours are listed, so longer bonds may be left out."], "caution": "The crystal's structure or ground state is in some doubt; see the notes after the results.", "values": {"host_band_gap_eV": 1.38, "stable_charges": [0], "transition_levels": []}, "structure": {"cell": {"a": 4.149, "c": 20.368}, "sites": [["In", "3a", 0, 0, 0], ["Al", "3a", 0, 0, 0.4989], ["As", "3a", 0, 0, 0.1293], ["As", "3a", 0, 0, 0.6186]], "relaxed_in": "r²SCAN+rVV10", "starting_structure": "a guess, made by putting other elements into another crystal's structure, and relaxing or resizing it with learned potentials"}, "ground_state": {"method": "r²SCAN+rVV10", "program": "our DFT code", "energy_above_hull_meV_per_atom": 25, "magnetic_order": "none"}, "notes_on_the_results": {"notes": ["VASP then ran HSE06 on three of the defect's structures and on the perfect cell, with the atoms held. Those are the states that were stable in r²SCAN or might become so, and the hybrid hasn't tested any other charge. The valence-band top is the perfect cell's highest level, moved by r²SCAN's step from its k-point to the true top, and the gap of 1.4 eV is HSE06's by our DFT code.", "The defect is neutral at every Fermi level, with no level found in the gap. No positive state was found to be stable in the gap. No negative state was found to be stable in the gap.", "Counting from the valence-band top, the study from r²SCAN+rVV10's energies, in the same gap, has (+1/0) at 0.06 eV.", "At a charge of 0, with one unpaired electron and 97% of the atoms' spin on one Ce, it has 4 As at 2.77 to 2.83 Å, where In had 4 As at 2.59 to 2.63 Å, and lies 0.4 Å off the site.", "The remaining notes are on the crystal's structure and ground state.", "The crystal lies 25 meV per atom above another structure of this formula, one from Alexandria in space group I-42d.", "At its size, the gap in r²SCAN+rVV10 is typically 20 to 40% too narrow, by our tests, and can be under half the real one."]}, "run_times": {"this_property": ["Our DFT code, r²SCAN single point, 2 runs (4 atoms): 5 s (108 k-points) and 5 s (392 k-points) on 4 vCPUs (AMD EPYC).", "Our DFT code, r²SCAN single point with band energies, 3 runs (4 atoms): from 5 s (108 k-points, bands at 68 k-points) to 6 s (196 k-points, bands at 4 k-points) on 4 vCPUs (AMD EPYC), summing to 17 s.", "Our DFT code, HSE06 single point with band energies (4 atoms, 196 k-points, bands at 1 k-point): 26 s on 16 vCPUs (AMD EPYC).", "Our DFT code, r²SCAN DFPT Γ-point phonons, permittivity and Born charges with their ground state (4 atoms, 256 k-points, 1,372-point k-mesh for the density and further k-points of its own for the field's response): 38 s on 16 vCPUs (AMD EPYC).", "pydefect, finite-size charge corrections, 25 runs: 2 to 3 s each on 4 vCPUs, summing to 57 s.", "Its runs, timed or not, include those on the perfect crystal, and the semilocal search for the defect's structures."]}}